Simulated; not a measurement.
{"material": "amorphous Ge₁₇As₁₃Se₄₃Te₂₇", "family": "infrared chalcogenide glasses", "design": {"base": "Se", "second": "As", "second_percent": 13, "third": "Ge", "third_percent": 17, "fourth": "Te", "fourth_percent": 27}, "nominal_atomic_percent": {"As": 13.0, "Ge": 17.0, "Se": 43.0, "Te": 27.0}, "method": "One cell of this glass, which learned potentials quenched from the melt and DFT then relaxed. One cell's values scatter about the glass's. The melts were cooled under a load, which was chosen to bring six trial glasses near their measured densities. So fast a quench leaves more disorder than a real glass has, and the composition may really crystallise or unmix. VASP then calculated the cells in r²SCAN+rVV10 at one k-point, without spin. A cell counts as relaxed if no force is over 0.15 eV/Å. A learned potential proposes how the ions follow a strain or a field, and directions in which it slides are pinned. That can leave one cell's modulus a fifth too high. The moduli are Voigt's averages, an upper bound. Neighbours are counted within 0.4 Å of the sum of their covalent radii but not across four-membered rings, and their means are over the atoms. The mean bond length averages each kind of bond's median. The formation energy is from the elements' crystals and molecules, whose runs had their own cutoff and k-meshes, with no correction. The electrons' responses are plain r²SCAN's. The spectrum is of independent electrons on a finer mesh, with the empty bands raised by HSE06's shift. Tauc's line is fitted where α is 100,000 to 400,000 per cm. The index is at 1550 nm, from that spectrum alone. The index leaves out the defects' absorption, below the Tauc gap or under 0.25 eV in r²SCAN. A nearly gapless cell's index can be a fifth from the others'.", "check_against_measurements": {"summary": "Against measurements on chalcogenide films and glasses, this method's mean error, and its root-mean-square error in a change, were: density 3% low and 4% (32 cases, and 1 with no value); Young's modulus 14% low and 20% (32 cases); index 7% high and 11% (18 cases); dielectric constant κ 4% high and 24% (8 cases, and 2 with no value); Tauc gap 22% low and 29% (27 cases). Over amorphous materials of all sorts, they were 1% high and 2% for 50 bond lengths, and 1% high and 13% for 53 coordination numbers. Between like materials the Tauc gap did no better than predicting no change. There were too few cases to judge dielectric constant κ. No formation energy or thermal conductivity was compared.", "properties": {"density": {"bar": "met", "least_change_taken_as_resolved": "10%"}, "Young's modulus": {"bar": "missed, with an error in a change of 20%, against a bar of 13% and 44% for predicting no change", "least_change_taken_as_resolved": "22%"}, "refractive index": {"bar": "missed, with an error in a change of 11%, against a bar of 3.5% and 22% for predicting no change", "least_change_taken_as_resolved": "13%"}, "mean bond length": {"bar": "missed, with an error in a change of 2.7% among films, against a bar of 2% and 22% for predicting no change", "least_change_taken_as_resolved": "4%"}, "mean coordination number": {"bar": "missed, with an error in a change of 13% (15% among films), against a bar of 10% and 69% for predicting no change", "least_change_taken_as_resolved": "17%"}}, "failed": {"Tauc gap, between like materials": "an error in a change of 29%, against a bar of 9% and 24% for predicting no change"}}, "atoms_in_the_cell": {"As": 12, "Ge": 17, "Se": 42, "Te": 26}, "density_g_per_cm3": 4.679, "youngs_modulus_gpa": 16.202, "mean_coordination": 2.515, "mean_bond_length_angstrom": 2.503, "formation_energy_ev_per_atom": -0.062, "static_dielectric_constant": 14.393, "refractive_index": 3.089, "tauc_gap_ev": 1.014, "bulk_modulus_gpa": 11.954, "shear_modulus_gpa": 6.358, "electronic_dielectric_constant": 9.528, "hse06_gap_between_levels_at_gamma_ev": 0.638, "failures": [], "structure_from_the_learned_potential": {"cubic_cell_side_angstrom": 14.551, "positions_angstrom": {"As": [[6.059, 7.687, 5.124], [12.571, 11.575, 3.316], [5.278, 3.656, 4.558], [6.67, 10.478, 11.966], [12.752, 9.678, 13.605], [3.03, 6.531, 5.659], [0.696, 3.157, 13.926], [11.789, 6.251, 12.592], [4.189, 9.881, 2.871], [8.262, 13.062, 6.259], [10.596, 4.247, 13.459], [4.7, 9.204, 12.837]], "Ge": [[9.671, 7.083, 5.476], [11.972, 0.84, 7.693], [0.044, 14.368, 5.243], [0.825, 0.095, 12.819], [3.479, 13.602, 10.77], [6.058, 0.539, 2.875], [12.595, 11.608, 6.991], [5.835, 13.612, 8.849], [8.153, 5.141, 3.018], [9.266, 1.723, 1.862], [10.541, 13.1, 0.529], [1.517, 5.321, 7.241], [2.218, 5.93, 12.395], [9.846, 4.863, 9.909], [7.859, 0.826, 14.52], [0.692, 2.408, 7.569], [7.266, 3.508, 12.006]], "Se": [[10.071, 3.932, 2.16], [8.238, 4.907, 13.622], [2.486, 1.524, 13.669], [11.229, 10.752, 5.196], [11.436, 7.814, 14.37], [4.203, 11.909, 9.26], [8.411, 5.042, 5.374], [11.004, 3.335, 11.297], [13.613, 1.732, 9.16], [4.458, 13.352, 12.872], [8.006, 8.661, 6.14], [8.07, 1.282, 3.879], [9.898, 1.847, 7.948], [8.22, 13.03, 0.096], [8.376, 7.31, 2.189], [11.27, 0.419, 1.808], [8.195, 9.427, 13.463], [6.027, 13.835, 6.498], [0.392, 14.46, 2.878], [4.897, 3.203, 12.209], [2.443, 3.608, 8.604], [5.737, 12.738, 3.173], [12.508, 0.914, 5.387], [4.261, 1.503, 4.059], [5.641, 1.159, 0.631], [1.842, 0.644, 6.517], [14.351, 4.093, 6.137], [3.053, 4.49, 4.374], [13.242, 3.509, 2.548], [4.677, 0.894, 9.779], [1.173, 14.044, 10.536], [13.552, 1.584, 13.177], [0.111, 12.083, 5.921], [7.544, 4.185, 9.755], [8.191, 1.301, 12.237], [6.058, 4.328, 2.356], [5.05, 6.37, 6.944], [0.607, 4.324, 11.795], [11.497, 13.173, 8.386], [10.91, 10.993, 1.643], [0.442, 6.802, 8.812], [1.374, 7.705, 13.765]], "Te": [[11.541, 7.286, 7.241], [10.904, 7.383, 3.211], [11.833, 13.271, 12.771], [4.538, 9.79, 5.516], [14.411, 8.64, 11.873], [8.436, 11.121, 8.19], [10.964, 4.343, 7.655], [9.979, 7.236, 10.956], [0.994, 2.366, 2.761], [5.691, 7.075, 11.564], [7.981, 11.869, 3.927], [6.08, 8.593, 0.43], [3.062, 12.168, 0.353], [1.046, 9.07, 7.741], [13.485, 10.248, 9.053], [3.263, 6.877, 10.19], [14.398, 5.756, 2.331], [11.153, 10.801, 11.776], [8.163, 13.246, 9.927], [4.077, 4.911, 13.953], [0.382, 12.464, 14.163], [13.365, 6.973, 4.851], [14.32, 9.652, 2.59], [6.775, 8.951, 9.691], [3.61, 7.539, 2.047], [1.912, 11.329, 3.036]]}}, "structure_relaxed_by_dft": {"cubic_cell_side_angstrom": 14.6, "positions_angstrom": {"As": [[6.062, 7.741, 5.145], [12.595, 11.508, 3.334], [5.325, 3.696, 4.584], [6.476, 10.654, 12.008], [12.823, 9.658, 13.698], [2.986, 6.52, 5.685], [0.583, 3.252, 14.108], [11.84, 6.321, 12.452], [4.078, 9.926, 2.877], [8.611, 13.119, 6.441], [10.652, 4.325, 13.419], [4.582, 9.202, 12.85]], "Ge": [[9.641, 7.163, 5.472], [11.985, 0.718, 7.672], [0.014, 14.266, 5.178], [0.858, 0.256, 12.764], [3.58, 13.92, 10.708], [6.092, 0.497, 3.073], [12.775, 11.555, 6.976], [6.131, 13.731, 9.016], [8.149, 5.185, 2.919], [9.235, 1.73, 1.905], [10.541, 13.15, 0.593], [1.527, 5.294, 7.312], [2.277, 5.943, 12.551], [9.851, 4.716, 9.82], [7.801, 0.822, 0.075], [0.619, 2.386, 7.53], [7.281, 3.505, 12.066]], "Se": [[10.054, 3.952, 2.078], [8.303, 5.014, 13.564], [2.42, 1.674, 13.821], [11.259, 10.753, 5.254], [11.349, 7.821, 14.254], [4.383, 12.113, 9.37], [8.304, 5.168, 5.289], [11.035, 3.296, 11.296], [13.512, 1.849, 9.092], [4.393, 13.858, 12.92], [7.986, 8.67, 6.312], [8.103, 1.383, 3.972], [9.84, 1.636, 7.865], [8.222, 13.074, 0.136], [8.411, 7.366, 2.067], [11.267, 0.456, 1.822], [8.086, 9.534, 13.42], [6.425, 14.051, 6.692], [0.447, 14.458, 2.827], [4.929, 3.184, 12.407], [2.381, 3.514, 8.643], [5.868, 12.75, 3.473], [12.493, 0.708, 5.353], [4.301, 1.513, 4.243], [5.589, 1.086, 0.824], [1.7, 0.51, 6.582], [14.454, 4.109, 6.079], [3.05, 4.411, 4.47], [13.143, 3.485, 2.703], [4.985, 1.053, 9.805], [1.308, 14.501, 10.427], [13.567, 1.633, 13.257], [0.118, 11.915, 5.634], [7.542, 4.047, 9.76], [8.209, 1.313, 12.4], [6.029, 4.357, 2.347], [5.02, 6.395, 6.941], [0.576, 4.424, 11.966], [11.783, 13.109, 8.486], [10.872, 11.009, 1.634], [0.417, 6.731, 8.89], [1.453, 7.737, 13.941]], "Te": [[11.64, 7.092, 7.167], [10.814, 7.521, 3.169], [11.871, 13.358, 12.91], [4.558, 9.879, 5.501], [14.522, 8.583, 12.017], [8.554, 11.141, 8.313], [10.785, 4.085, 7.494], [10.028, 7.154, 10.699], [0.88, 2.342, 2.861], [5.758, 7.078, 11.599], [8.235, 12.063, 4.036], [6.016, 8.796, 0.419], [3.204, 12.028, 14.388], [1.193, 8.976, 7.876], [13.777, 10.339, 9.082], [3.301, 6.772, 10.291], [14.182, 5.734, 2.392], [11.299, 10.877, 11.889], [8.401, 13.188, 10.176], [4.135, 4.945, 14.108], [0.451, 12.52, 13.861], [13.441, 7.354, 4.93], [14.131, 9.448, 2.513], [6.644, 9.149, 9.794], [3.764, 7.468, 2.327], [1.695, 11.162, 2.438]]}}, "run_times": ["melt and quench on a learned NEP in LAMMPS, and an anneal on PET-MAD-S 1.6, 6 runs (97 to 103 atoms): 610 to 1,033 s each on 4 vCPUs (AMD EPYC, Intel Xeon).", "r²SCAN+rVV10 relaxation in VASP, 6 runs (97 to 103 atoms): 513 to 2,252 s each on 16 vCPUs (AMD EPYC, Intel Xeon).", "r²SCAN response to a field in VASP, 4 runs (97 to 103 atoms): 2,709 to 4,899 s each on 16 vCPUs (AMD EPYC).", "r²SCAN+rVV10 force constants in VASP, 4 runs (97 to 103 atoms): 428 to 948 s each on 16 vCPUs (AMD EPYC).", "r²SCAN+rVV10 elastic constants in VASP, 6 runs (97 to 103 atoms): 828 to 1,832 s each on 16 vCPUs (AMD EPYC, Intel Xeon).", "HSE06 levels in VASP, 4 runs (97 to 103 atoms): 203 to 386 s each on 16 vCPUs (AMD EPYC).", "r²SCAN optical spectrum in VASP, 4 runs (97 to 103 atoms): 454 to 1,343 s each on 16 vCPUs (AMD EPYC)."]}